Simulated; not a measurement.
{"formula": "KO2", "space_group": "P2_1/c", "property": "magnetic ordering temperature, exchange couplings and magnons", "method": {"name": "r²SCAN linear response, with a classical Monte Carlo", "program": "The DFT code and UppASD 6.0.2", "known_error": "Our tests had too few crystals with such spins to give its error."}, "notes": ["These values belong to the calculated collinear order, which may well not be the real one, and another order would have others.", "The spins are turned slightly, with all the electrons free to relax, and the energy is mapped on E = −Σ J e·e over pairs of unit vectors, so a positive J favours parallel spins.", "The response is on a k-mesh of 140 points, with 132 empty bands and a smearing of 0.05 eV.", "The Curie–Weiss temperature is much rougher than an ordering temperature, and can have the wrong sign where couplings compete.", "An element's sites are numbered as they come in the structure.", "The remaining notes are on the crystal's structure and ground state.", "Where the moments lie on non-metals, the gap in r²SCAN can be far narrower than a hybrid functional's.", "r²SCAN can choose the wrong magnetic order, or give one to a crystal that really has none."], "caution": "Some of these results are doubtful; see the notes after them.", "structure": {"cell": {"a": 4.288, "b": 5.485, "c": 8.772, "beta": 101.68}, "sites": [["K", "4e", 0.2423, 0.2314, 0.1237], ["O", "4e", 0.1564, 0.7328, 0.1731], ["O", "4e", 0.3647, 0.7322, 0.0789]], "relaxed_in": "r²SCAN", "starting_structure": "a calculated one from the Materials Project"}, "values": {"curie_temperature_K": null}, "ground_state": {"method": "r²SCAN", "program": "dft", "energy_above_hull_meV_per_atom": 0, "magnetic_order": "ferromagnetic"}, "notes_on_the_results": {"notes": ["None of the figures below is given as a value, since its spins lie on molecules or small clusters, whose atoms turn together, and the model takes each atom for a spin of its own.", "Since this calculation closes the gap, none of the figures below is given as a value.", "In this calculation it is a metal, although the ground state has a gap, so what follows are a metal's couplings and may be far from the insulator's. Its spins are O1 0.49 and O2 0.51 μB, with what they induce around them.", "The chief couplings in meV, each with the first atom's number of such neighbours: O1–O2 +230.5 (1 at 1.33 Å), +5.9 (1 at 3.33 Å), +3.7 (1 at 3.50 Å), +2.0 (2 at 3.83 Å); O2–O2 +7.1 (1 at 3.22 Å), +4.5 (1 at 3.54 Å); O1–O1 +3.8 (2 at 3.45 Å).", "All of one atom's couplings add up to: O1 +277, O2 +281 meV. The model fades them out between 7 and 14 Å, and each sum is of the faded ones, though the chief couplings are given whole.", "In the model this order is stable against every small turn, so no spiral, canting or other order lies lower.", "In a classical Monte Carlo (UppASD) it orders at 275 K, against 1080 K in mean field. Moments this small change their size as they turn, which the model leaves out, so the temperatures may be wrong by a factor of two or more. The Curie–Weiss temperature is +1080 K.", "Magnons, by UppASD's linear spin-wave theory without anisotropy: their band is 2060 meV wide, and the stiffness D of ħω = Dq² is 521 meV Å², the geometric mean of three principal values that run from 430 to 780. That is an exchange stiffness A of 4.1 pJ/m. The higher magnons would be broadened by the electrons' spin flips. The model holds these small moments at a fixed size, so its magnons may be far off.", "The remaining notes are on the crystal's structure and ground state.", "The crystal's relaxation moved far from the starting structure.", "The gap depends on the magnetic order: on the k-points of the final runs in r²SCAN, an order with opposed spins at +3.4 meV per O has a gap about 0.3 eV wider than the given order's."]}, "run_times": {"this_property": ["r²SCAN single point (12 atoms, 72 k-points, spin-polarised, light settings): 12 s on 4 vCPUs (AMD EPYC).", "r²SCAN single point with exchange couplings (12 atoms, 140 k-points, spin-polarised): 5.6 min on 16 vCPUs (AMD EPYC).", "UppASD, classical Heisenberg Monte Carlo temperature scan with the model's ground state and spin waves (8 spins and 1,772 couplings per cell, supercells of some thousands of spins): 15 s on 16 vCPUs (Intel Xeon).", "Together these used 95 vCPU-minutes."]}}